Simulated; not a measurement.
{"formula": "YSeF", "space_group": "P2_1/m", "property": "surface energy and band edges", "of": {"face": "(1 0 0)", "terminations": ["half a plane of Se, with Se at 0.79 Å and Y at 1.21 Å beneath it as cut", "half a plane of Se, with Se at 0.84 Å and Y at 1.30 Å beneath it as cut"]}, "method": {"name": "r²SCAN on a slab", "program": "dft"}, "notes": ["The cut leaves half of one plane on each side, and a face that ends in a whole plane can have very different values.", "The cut breaks 9.4 Y–Se (2.81 to 2.92 Å) bonds per nm², for the two new faces together.", "The slab's two sides differ, so its energy and stress are their means, and any pair of numbers is in the order of the terminations.", "The slab is bare and stoichiometric. A learned potential (PET-OMat) chose its cut.", "The remaining notes are on the crystal's structure and ground state.", "The gap in r²SCAN is typically 20 to 30% too narrow, by our tests."], "caution": "Some of these results are doubtful; see the notes after them.", "structure": {"cell": {"a": 9.982, "b": 4.086, "c": 13.033, "beta": 104.73}, "sites": [["Y", "2e", 0.0389, 0.25, 0.3799], ["Y", "2e", 0.377, 0.25, 0.8864], ["Y", "2e", 0.5443, 0.25, 0.3726], ["Y", "2e", 0.8831, 0.25, 0.8609], ["Se", "2e", 0.1602, 0.25, 0.9885], ["Se", "2e", 0.3289, 0.25, 0.4819], ["Se", "2e", 0.5868, 0.25, 0.7708], ["Se", "2e", 0.7579, 0.25, 0.2642], ["F", "2e", 0.0859, 0.25, 0.2062], ["F", "2e", 0.5503, 0.25, 0.0444], ["F", "2e", 0.9128, 0.25, 0.6935], ["F", "2e", 1.0189, 0.25, 0.5501]], "relaxed_in": "r²SCAN", "starting_structure": "a calculated one from the Materials Project", "slab": {"atoms": 144, "thickness_A": 29.0, "surface_cell": {"a": 8.17, "b": 13.03, "gamma": 90.0}}}, "values": {"mean_surface_energy_J_per_m2": null, "ionisation_energy_eV": null, "electron_affinity_eV": null}, "ground_state": {"method": "r²SCAN", "program": "dft", "energy_above_hull_meV_per_atom": 12, "magnetic_order": "none"}, "notes_on_the_results": {"notes": ["As cut, the slab has an electric field inside, from a polar cut or from charge that passes between its sides, and it wasn't relaxed. Another termination of this face needn't have one. Such a field tilts a slab's levels, and makes its energy depend on its thickness. So its figures are unreliable, and none is given as a value."], "on_the_method": {"known_error": "None applies, since it gives no value."}}, "run_times": {"this_property": ["The learned potential PET-OMat, first guess at the structure, which DFT may not use (24 atoms): 10 s on 4 vCPUs (Intel Xeon).", "The learned potential PET-OMat, screening and relaxations of candidate slabs, 3 runs (at most 128 atoms): from 1.9 min (1 face) to 6.3 min (13 faces) on 16 vCPUs (AMD EPYC), summing to 12 min.", "r²SCAN relaxation in a fixed cell, 6 runs (cell with vacuum): from 35 s (48 atoms, 8 k-points, 4 steps) to 1.8 min (120 atoms, 4 k-points, 6 steps) on 16 vCPUs (AMD EPYC), summing to 6.9 min.", "r²SCAN single point, 13 runs: from 10 s (24 atoms, 48 k-points) to 9.7 min (144 atoms, 35 k-points, cell with vacuum) on 16 vCPUs (AMD EPYC), summing to 22 min.", "r²SCAN single point, 4 runs: from 20 s (24 atoms, 30 k-points) to 39 s (48 atoms, 3 k-points, cell with vacuum) on 4 vCPUs (AMD EPYC), summing to 1.9 min.", "r²SCAN single point with band energies, 3 runs (cell with vacuum): from 84 s (72 atoms, 10 k-points, bands at 21 k-points) to 4.2 min (120 atoms, 6 k-points, bands at 14 k-points) on 16 vCPUs (AMD EPYC), summing to 7.3 min.", "r²SCAN single point with band energies (24 atoms, 18 k-points, bands at 1 k-point): 16 s on 4 vCPUs (AMD EPYC).", "HSE06 single point with band energies (24 atoms, 18 k-points, bands at 2 k-points): 42 s on 16 vCPUs (AMD EPYC).", "HSE06 single point, 3 runs (cell with vacuum): from 50 s (48 atoms, 3 k-points) to 2.1 min (72 atoms, 2 k-points) on 16 vCPUs (AMD EPYC), summing to 3.8 min.", "Together these used 14 vCPU-hours.", "These runs were for 4 cuts of its faces together."]}}